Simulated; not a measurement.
{"formula": "Ga3AlO6", "space_group": "P-1", "property": "band gap under pressure", "method": {"name": "r²SCAN, from cells of slightly less and more volume with the shape and atoms relaxed, at 0 K", "program": "dft", "known_error": "In our tests of r²SCAN on nine mostly stiff crystals without moments, the gap's dE/d ln V was on average 1.0 eV from the measured one and its dE/dP 7 meV per GPa, though a soft crystal's error per GPa can be many times that."}, "notes": ["The remaining notes are on the crystal's structure and ground state.", "The gap in r²SCAN is typically 20 to 30% too narrow, by our tests."], "structure": {"cell": {"a": 6.001, "b": 6.244, "c": 6.498, "alpha": 71.31, "beta": 62.51, "gamma": 76.06}, "sites": [["Ga", "2i", 0.0764, 0.3186, 0.1892], ["Ga", "2i", 0.1054, 0.1787, 0.7049], ["Ga", "2i", 0.401, 0.8149, 0.2957], ["Al", "2i", 0.4206, 0.6808, 0.8207], ["O", "2i", 0.0618, 0.6551, 0.0613], ["O", "2i", 0.1294, 0.9929, 0.248], ["O", "2i", 0.2335, 0.3286, 0.3884], ["O", "2i", 0.2851, 0.6709, 0.6145], ["O", "2i", 0.3706, 0.998, 0.7633], ["O", "2i", 0.4497, 0.352, 0.9365]], "relaxed_in": "r²SCAN", "starting_structure": "an ordered model of a disordered alloy, made by putting other elements into a structure from the Materials Project or the Crystallography Open Database and relaxing it with the learned potential PET-OMat"}, "values": {"gap_slope_with_pressure_meV_per_GPa": 42.8, "gap_slope_with_log_volume_eV": -8.01, "least_direct_gap_slope_with_log_volume_eV": -7.88, "hydrostatic_bulk_modulus_GPa": 187}, "ground_state": {"method": "r²SCAN", "program": "dft", "energy_above_hull_meV_per_atom": 3, "band_gap_eV": 3.48, "magnetic_order": "none"}, "notes_on_the_results": {"notes": ["With 2% less and more volume (steps of 0.02 in ln V), and the shape and atoms relaxed, the pressure changes by +3.88 and −3.60 GPa, which is a bulk modulus of 187 GPa. Each 1% of volume changes a by 0.31%, b by 0.41% and c by 0.28%, and the angles too.", "The r²SCAN gap changes by +162 meV when squeezed and by −159 meV when stretched, so dE/d ln V is −8.01 eV and dE/dP is 42.8 meV per GPa.", "The least direct gap changes by +157 meV when squeezed and by −158 meV when stretched, so its dE/d ln V is −7.88 eV and its dE/dP is 42.1 meV per GPa."]}, "run_times": {"this_property": ["r²SCAN relaxation in a fixed cell, 9 runs (20 atoms, 210 k-points): from 8 s (1 step) to 33 s (5 steps) on 16 vCPUs (AMD EPYC), summing to 3.7 min.", "r²SCAN single point with band energies, 3 runs (20 atoms, 48 k-points): from 7 s to 10 s (both of those: bands at 104 k-points) on 16 vCPUs (AMD EPYC), summing to 27 s.", "Together these used 66 vCPU-minutes."]}}